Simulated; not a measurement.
{"formula": "Y4GaPTe2", "space_group": "P2/m", "property": "optical response and colour of a metal", "method": {"name": "r²SCAN+rVV10", "program": "dft", "known_error": "In our tests on 21 metals, its reflectance near 633 nm missed the measured one by 4 percentage points in the median, but by 19 to 28 in copper, TiN and AuAl₂, and in an earlier test by 38 in VN."}, "notes": ["The spectrum is that of independent particles, without local fields or spin–orbit coupling. The free electrons' damping isn't calculated, but taken as 0.1 eV. The transitions between bands are smeared by 0.1 eV, and their lifetimes, which would smooth peaks and dips, are left out.", "A reflectance is a flat surface's at normal incidence, and the colour is that of its mirror reflection in daylight. They and ε are means over polarisations. The film is free-standing and has that mean ε, and the sunlight is AM1.5G. The sphere is far smaller than the wavelength, and a value for a range is a mean over photon energy. The dip is the lowest clear local minimum from 390 to 750 nm, and its place is only rough.", "The lowest plasmon is taken as the first energy at which ε₁ rises through zero with an ε₂ under 2, or under 5 if that zero is sharp. The strongest peak of energy loss can lie far higher. Over 8 eV ε₁ often grazes zero, so the plasmon can be many eV wide, and another zero could have counted. Its energy hasn't been tested against measurement."], "values": {"unscreened_plasma_energy_of_free_electrons_eV": 2.18, "least_unscreened_plasma_energy_over_polarisations_eV": 1.88, "polarisation_of_plasmon_and_onset": "in the direction in which the crystal conducts best", "lowest_plasmon_eV": 15.68, "interband_onset_eV": null, "reflectance_percent": {"450 nm": 32, "550 nm": 31, "633 nm": 31, "650 nm": 32}, "permittivity_at_633_nm": {"ε1": 4.6, "ε2": 7.3}, "dip_in_reflectance": {"wavelength_nm": 600, "reflectance_percent": 30}, "interband_ε2": {"0.5 eV": 24, "0.75 eV": 25, "1 eV": 18, "1.25 eV": 13, "1.5 eV": 10, "2 eV": 7.1, "3 eV": 8.4, "5 eV": 9.4}, "colour_CIELAB": {"L*": 62, "a*": 1, "b*": -2, "C*": 2}, "sunlight_absorbed_by_an_opaque_piece_percent": 61, "daylight_through_a_10_nm_film_percent": 49, "width_of_hyperbolic_range_eV": 0.0, "absorption_of_a_small_sphere_in_water_um2_per_um3": {"400 to 700 nm": 14, "700 to 1350 nm": 9.4}, "mean_interband_ε2_from_800_to_2500_nm": 18}, "structure": {"cell": {"a": 7.294, "b": 4.125, "c": 7.461, "beta": 108.41}, "sites": [["Y", "2m", 0.2625, 0, 0.7849], ["Y", "2n", 0.2431, 0.5, 0.2237], ["Ga", "1a", 0, 0, 0], ["P", "1e", 0.5, 0.5, 0], ["Te", "1f", 0, 0.5, 0.5], ["Te", "1g", 0.5, 0, 0.5]], "relaxed_in": "r²SCAN+rVV10", "starting_structure": "a calculated one from the Alexandria database"}, "ground_state": {"method": "r²SCAN+rVV10", "program": "dft", "energy_above_hull_meV_per_atom": 40, "magnetic_order": "none"}, "notes_on_the_results": {"notes": ["The free electrons' plasma energy is 2.18 eV (2.4 at 27° from a, 2.2 along b and 1.9 at 46° from c). The plasmon is given for light polarised in the direction in which the crystal conducts best. That polarisation's ε₁ first rises through zero at 0.43 eV, but with an ε₂ of 21 that is too damped to count as a plasmon. The lowest zero that is sharp, or has little loss, is the plasmon at 15.68 eV.", "Up to 8 eV, the mean ε₂ of the transitions between bands has local peaks of 28 at 0.6 eV, 9.1 at 3.2 eV and 9.5 at 4.8 eV. For light polarised in the direction in which the crystal conducts best, the ε₂ of the transitions between bands is already over 1 at 0.3 eV, the lowest energy that is looked at, so no onset is given. A clear window, in which it stays under 1 just above the plasmon, is looked for only where the plasmon lies under 5 eV.", "At 633 nm, depending on the polarisation, the reflectance runs from 28 to 32%, a contrast of 5 points by the unrounded values.", "The absorption of a small sphere of it in water has no strong, clear peak between 0.5 and 5 eV, but rises to 42 μm² per μm³ by 5 eV. The sphere's plasmon needs ε₁ near −3.5 and a small ε₂.", "From 5.33 eV to 6.26 eV, ε₁ is negative for one polarisation and positive for another, and that is the widest of several such stretches. But to count as hyperbolic it has to be larger in size than ε₂ in both, and no such range is 0.05 eV wide. Within that stretch it comes nearest at 5.90 eV, where ε is −0.93 + 7.5i along b and 0.99 + 8.1i perpendicular to the ab plane."]}, "run_times": {"this_property": ["r²SCAN+rVV10 single point with independent-particle optics (8 atoms, 294 k-points, 147-point k-mesh for the optics, 128 bands, k·p interpolation between the k-points): 28 s on 16 vCPUs (AMD EPYC)."]}}